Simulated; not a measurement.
{"formula": "Ba3Al2HfO8", "space_group": "P-3m1", "property": "Bader charges", "method": {"name": "r²SCAN, with Bader's analysis of the density", "program": "our DFT code", "known_error": "In our tests on over 100 crystals, our DFT code's and VASP's mean charges of an element differed by 0.01 e in the median, and by about 0.3 e at most, in perchlorates, where our DFT code's match a calculation with all the electrons."}, "notes": ["Sites are numbered by element in the order of the structure's list, and are given only where an element's atoms differ by 0.05 e or more.", "A Bader charge is not an oxidation state: in a salt it's usually smaller, and in an alloy it also counts how the atoms share the space.", "Our own script averages the atoms' charges, and gives any maximum of the density on a bond between two like atoms of a non-metal or metalloid to those atoms.", "The values leave out spin–orbit coupling.", "The remaining notes are on the crystal's structure and ground state.", "The gap in r²SCAN is typically 20 to 30% too narrow, by our tests."], "structure": {"cell": {"a": 5.749, "c": 7.408}, "sites": [["Ba", "1a", 0, 0, 0], ["Ba", "2d", "1/3", "2/3", 0.3196], ["Al", "2d", "1/3", "2/3", 0.7648], ["Hf", "1b", 0, 0, 0.5], ["O", "2d", "1/3", "2/3", 0.9946], ["O", "6i", 0.1688, 0.8312, 0.6674]], "relaxed_in": "r²SCAN", "starting_structure": "a calculated one from the Alexandria database"}, "values": {"mean_charges_e": {"Ba": 1.57, "Al": 2.54, "Hf": 2.71, "O": -1.56}, "charges_of_unlike_sites_e": {"Ba1": 1.63, "Ba2": 1.55}, "mean_basin_volumes_Å3": {"Ba": 23.4, "Al": 3.5, "Hf": 9.8, "O": 15.6}}, "ground_state": {"method": "r²SCAN", "program": "our DFT code", "energy_above_hull_meV_per_atom": 50, "magnetic_order": "none"}, "run_times": {"this_property": ["Our DFT code, r²SCAN single point with Bader charges (14 atoms, 240 k-points): 13 s on 4 vCPUs (AMD EPYC)."]}}